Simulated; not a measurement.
{"formula": "GaSb", "space_group": "F-43m", "property": "a dopant's or impurity's charge states, levels and formation energy", "of": {"defect": "N on Sb's site"}, "series": ["Guests on Sb's site in GaSb (F-43m)", "N on Sb's site in different crystals"], "results": {"r²SCAN+rVV10": {"method": {"name": "r²SCAN+rVV10 supercell at one k-point, searched from several starting structures in PBEsol, corrected for its size, and set against HSE06's band edges, with the energies of the states that are stable or nearly so from a larger supercell of 128 atoms at four k-points", "program": "VASP 6.6.1 for the supercells and the alignment of the band edges, and our DFT code for the host's permittivities, gap in HSE06 and competing phases, with our own scripts for the search, the relaxations and the size correction", "known_error": "As it's run here, against 16 measured levels of s and p elements on a site (12 in Si or Ge), this method was 0.09 eV off on average, or 7% of the gap (34% at worst), where guessing mid-gap is 31% off. That passed our mark. It gave no value for 2 more. The tests of the method as it's run here weren't blind: the calculation, and our rules for which values count, were refined after results on those cases had been seen, though nothing was fitted to them. Formation energies were checked only for 8 interstitial 3d metals in Si, and were 0.43 eV (16%) from measured ones on average, and mostly too low.", "formation_energies": "They are VASP's, all raised by 0.17 eV, which is our DFT code's difference from it on single points at a charge of −1, each with its own elements. That is because VASP's PAW files here are lighter."}, "values": {"host_band_gap_in_HSE06_eV": 0.88, "stable_charges": [0, -1, -2], "further_charges_may_be_stable": true, "transition_levels": [{"charges": "0/-1", "above_valence_band_eV": null, "below_conduction_band_eV": null}, {"charges": "-1/-2", "above_valence_band_eV": 0.66, "below_conduction_band_eV": 0.22}], "formation_energy_with_fermi_level_at_valence_band_top_eV": {"0": null, "-1": 3.65, "-2": 4.3, "-3": 5.96}, "formation_energy_with_fermi_level_in_mid_gap_eV": null, "growth_for_these_energies": {"favours_the_defect": "most", "chemical_potentials_from_elements_at_0_K_eV": {"N": -1.03, "Sb": -0.03}, "in_equilibrium_with": ["solid GaN from the Materials Project"]}, "unpaired_electrons": {"0": 0, "-1": 1, "-2": 0}}, "bader_charges": {"method": "Bader's partition of r²SCAN+rVV10's density in our DFT code, on VASP's structures and spins, in units of e. They are usually much smaller than formal charges.", "by_the_cell's_charge": {"0": {"guest": -1.44, "atom_that_it_replaces": -0.37, "nearest_neighbours": [{"element": "Ga", "count": 4, "mean_charge": 0.68, "in_the_perfect_crystal": 0.37}]}, "−1": {"guest": -1.45, "atom_that_it_replaces": -0.37, "nearest_neighbours": [{"element": "Ga", "count": 4, "mean_charge": 0.66, "in_the_perfect_crystal": 0.37}]}, "−2": {"guest": -1.47, "atom_that_it_replaces": -0.37, "nearest_neighbours": [{"element": "Ga", "count": 4, "mean_charge": 0.63, "in_the_perfect_crystal": 0.37}]}}}, "second_code": {"method": "Our DFT code repeated the stable states in r²SCAN+rVV10 as single points on VASP's structures and spins, with its own PAW files and its own energies of the elements. It then searched each for a lower electronic state, with the spin free and the atoms held. The structures, the band edges, any change in a larger supercell and any hydrogen-like estimate are taken from the first calculation, so those aren't checked.", "levels_above_valence_band": {"(−1/−2)": {"VASP_eV": 0.66, "dft_eV": 0.66, "difference_as_percent_of_the_gap": 0.8}}, "search_by_charge": {"0": "It found no state more than 0.05 eV lower.", "−1": "It found no state more than 0.05 eV lower.", "−2": "It found no state more than 0.05 eV lower."}}}, "HSE06": {"method": {"name": "HSE06 supercell at one k-point, with the atoms relaxed from where r²SCAN+rVV10 left them after a search in PBEsol, and corrected for its size, with r²SCAN+rVV10's changes of energy in a larger supercell of 128 atoms at four k-points", "program": "Our DFT code, after the semilocal runs in VASP 6.6.1, with our own scripts for the search, the relaxations and the size correction", "known_error": "As it's run here, against 18 measured levels of s and p elements on a site (13 in Si or Ge), this method was 0.08 eV off on average, or 9% of the gap (36% at worst), and mostly too high, where guessing mid-gap is 32% off. That passed our mark. The tests of the method as it's run here weren't blind: the calculation, and our rules for which values count, were refined after results on those cases had been seen, though nothing was fitted to them."}, "values": {"host_band_gap_eV": 0.88, "stable_charges": [0, -1], "transition_levels": [{"charges": "0/-1", "above_valence_band_eV": 0.71, "below_conduction_band_eV": 0.17, "doubt": "One of its states may have a widely spread carrier, so it is less sure"}]}}, "DD-RSH-CAM": {"method": {"name": "DD-RSH-CAM supercell at one k-point, with the atoms relaxed from where r²SCAN+rVV10 left them after a search in PBEsol, and corrected for its size, with r²SCAN+rVV10's changes of energy in a larger supercell of 128 atoms at four k-points", "program": "Our DFT code, after the semilocal runs in VASP 6.6.1, with our own scripts for the search, the relaxations and the size correction", "known_error": "As it's run here, against 16 measured levels of s and p elements on a site (13 in Si or Ge), this method was 0.10 eV off on average, or 10% of the gap (42% at worst), and mostly too high, where guessing mid-gap is 31% off. That passed our mark. It gave no value for 2 more. The tests of the method as it's run here weren't blind: the calculation, and our rules for which values count, were refined after results on those cases had been seen, though nothing was fitted to them."}, "values": {"host_band_gap_eV": 1.01, "stable_charges": [0, -1, -2], "transition_levels": [{"charges": "0/-1", "above_valence_band_eV": 0.64, "below_conduction_band_eV": 0.37, "doubt": "One of its states may have a widely spread carrier, so it is less sure"}, {"charges": "-1/-2", "above_valence_band_eV": 0.85, "below_conduction_band_eV": 0.16, "doubt": "Its hole may be widely spread, which in so small a cell makes it too deep"}]}}}, "agreement": "The functionals r²SCAN+rVV10, HSE06 and DD-RSH-CAM agree that this defect can turn negative (an acceptor level), but not on its charges: in r²SCAN+rVV10 and DD-RSH-CAM it is stable at a charge of 0, −1 and −2; in HSE06 at 0 and −1. A level counts here however deep it is, and needn't dope the crystal. Further charges may be stable in r²SCAN+rVV10. Of the levels that can be compared, (0/−1) differs most: HSE06 and DD-RSH-CAM put it 81% and 63% of the way up their gaps, and differ by 18% of the gap. Levels that aren't settled in r²SCAN+rVV10 are left out of this comparison, and may differ more. These results aren't independent: the hybrids start from r²SCAN+rVV10's structures and spins, or from each other's, and try no other charge, and r²SCAN+rVV10 takes HSE06's band edges.", "formation_energy_from_the_elements_in_mid_gap": {"about": "The guest comes from its element at 0 K, and any atom that it replaces returns to its own, so no compound limits their chemical potentials. The Fermi level is in the middle of HSE06's gap, and each method has its own lowest charge there. The elements have r²SCAN's structures and magnetic orders in each method, but for weak moments and moves worth under 0.05 eV, and any change that r²SCAN found in a larger supercell is added in each. Unless it's noted otherwise, the r²SCAN and rev-vdW-DF2 values are VASP's, shifted by our DFT code's difference from it on single points in r²SCAN. The HSE06 value comes from the same code and supercells as its levels, with no dispersion forces. The rev-vdW-DF2 value comes from single points in VASP on r²SCAN's structures and spins, at each charge within 0.5 eV of the lowest in r²SCAN. HSE06's and rev-vdW-DF2's formation energies haven't been checked against measurements.", "r²SCAN+rVV10": {"no_value": "It isn't settled in this method."}, "HSE06": {"program": "our DFT code", "charge": 0, "energy_eV": 2.05, "by_charge_with_fermi_level_at_valence_band_top_eV": {"0": 2.05, "−1": 2.77}}, "rev-vdW-DF2": {"no_value": "It isn't settled in this method."}}, "explaining_quantities": {"about": "These are for the first supercell, and the charges that came out stable, except those whose energy is only an estimate. Each functional relaxes from the last one's structure, and stops once it's predicted to gain under 8 meV more (16 in r²SCAN, after its first step), so distances may be a few hundredths of an Å off its own minimum, or still the last one's. One k-point can split bonds that should be equal, by as much as 6% for a soft centre in a narrow gap, and so a splitting of that size doesn't show a real distortion. A guest's move off its site may be false too. Orbitals are Kohn–Sham ones at the supercell's one k-point, which misses the band edges, and count from that functional's own valence-band top with no correction for the cell's charge, so they aren't transition levels. The nearest atoms needn't all be bonded.", "host_band_edges_on_r²SCAN+rVV10's_structure_with_the_mean_potentials_aligned": {"r²SCAN+rVV10": {"valence_band_top_eV": 0.0, "conduction_band_bottom_eV": 0.5}, "HSE06": {"valence_band_top_eV": -0.2, "conduction_band_bottom_eV": 0.67}}, "host_static_permittivity_in_r²SCAN_principal_values": [16.3, 16.3, 16.3], "r²SCAN+rVV10": {"moments_and_shares": "within VASP's atomic spheres", "nearest_atoms_of_the_replaced_atom_Å": {"Ga": [2.64, 2.64, 2.64, 2.64]}, "by_charge": {"0": {"is_settled": false, "no_atom_moved_in_this_functional": true, "nearest_atoms_Å": {"Ga": [2.12, 2.12, 2.12, 2.12]}, "guest_off_its_site_Å": 0.01, "largest_move_of_a_host_atom_Å": 0.53, "the_cell's_moment_μB": 0, "highest_filled_orbital": {"eV": -0.17, "percent_on_the_guest": 1}, "lowest_empty_orbital": {"eV": 0.21, "percent_on_the_guest": 13}}, "-1": {"no_atom_moved_in_this_functional": true, "nearest_atoms_Å": {"Ga": [2.08, 2.09, 2.09, 2.09]}, "guest_off_its_site_Å": 0.02, "largest_move_of_a_host_atom_Å": 0.57, "the_cell's_moment_μB": 1, "moment_on_the_guest_μB": 0.1, "highest_filled_orbital": {"eV": 0.11, "percent_on_the_guest": 12}, "lowest_empty_orbital": {"eV": 0.29, "percent_on_the_guest": 13}}, "-2": {"nearest_atoms_Å": {"Ga": [2.05, 2.07, 2.07, 2.07]}, "guest_off_its_site_Å": 0.05, "largest_move_of_a_host_atom_Å": 0.61, "the_cell's_moment_μB": 0, "highest_filled_orbital": {"eV": 0.22, "percent_on_the_guest": 12}, "lowest_empty_orbital": {"eV": 1.01, "percent_on_the_guest": 7}}}}, "HSE06": {"moments_and_shares": "Hirshfeld's and Voronoi's, in our DFT code", "nearest_atoms_of_the_replaced_atom_Å": {"Ga": [2.64, 2.64, 2.64, 2.64]}, "by_charge": {"0": {"nearest_atoms_Å": {"Ga": [2.12, 2.12, 2.12, 2.12]}, "guest_off_its_site_Å": 0.01, "largest_move_of_a_host_atom_Å": 0.53, "the_cell's_moment_μB": 0, "highest_filled_orbital": {"eV": -0.22, "percent_on_the_guest": 1}, "lowest_empty_orbital": {"eV": 0.65, "percent_on_the_guest": 10}}, "-1": {"nearest_atoms_Å": {"Ga": [2.08, 2.09, 2.09, 2.1]}, "guest_off_its_site_Å": 0.02, "largest_move_of_a_host_atom_Å": 0.57, "the_cell's_moment_μB": 1, "moment_on_the_guest_μB": 0.11, "highest_filled_orbital": {"eV": 0.29, "percent_on_the_guest": 9}, "lowest_empty_orbital": {"eV": 0.72, "percent_on_the_guest": 10}}}}, "DD-RSH-CAM": {"moments_and_shares": "Hirshfeld's and Voronoi's, in our DFT code", "nearest_atoms_of_the_replaced_atom_Å": {"Ga": [2.64, 2.64, 2.64, 2.64]}, "by_charge": {"0": {"nearest_atoms_Å": {"Ga": [2.11, 2.11, 2.11, 2.11]}, "guest_off_its_site_Å": 0.0, "largest_move_of_a_host_atom_Å": 0.53, "the_cell's_moment_μB": 0, "highest_filled_orbital": {"eV": -0.19, "percent_on_the_guest": 1}, "lowest_empty_orbital": {"eV": 0.58, "percent_on_the_guest": 9}}, "-1": {"nearest_atoms_Å": {"Ga": [2.07, 2.08, 2.09, 2.09]}, "guest_off_its_site_Å": 0.02, "largest_move_of_a_host_atom_Å": 0.58, "the_cell's_moment_μB": 1, "moment_on_the_guest_μB": 0.12, "highest_filled_orbital": {"eV": 0.22, "percent_on_the_guest": 9}, "lowest_empty_orbital": {"eV": 0.65, "percent_on_the_guest": 9}}, "-2": {"nearest_atoms_Å": {"Ga": [2.04, 2.06, 2.06, 2.06]}, "guest_off_its_site_Å": 0.05, "largest_move_of_a_host_atom_Å": 0.62, "the_cell's_moment_μB": 0, "highest_filled_orbital": {"eV": 0.26, "percent_on_the_guest": 9}, "lowest_empty_orbital": {"eV": 1.39, "percent_on_the_guest": 6}}}}}, "structure": {"host": {"relaxed_in": "r²SCAN+rVV10", "relaxed_by": "our DFT code", "cell": {"a": 6.105}, "sites": [["Ga", "4a", 0, 0, 0], ["Sb", "4c", 0.25, 0.25, 0.25]], "starting_structure": "a calculated one from the Materials Project"}, "defect_in_r²SCAN+rVV10": {"supercell_vectors_Å": [[9.157, 0.0, -9.157], [0.0, 9.157, -9.157], [9.157, 9.157, 0.0]], "the_16_nearest_atoms_from_the_guest_by_charge_Å": {"0, not settled": [["Ga", 1.23, 1.2, -1.23], ["Ga", -1.24, 1.21, 1.22], ["Ga", -1.22, -1.23, -1.22], ["Ga", 1.22, -1.24, 1.21], ["Sb", -2.96, -2.97, 0.01], ["Sb", 2.97, 0.0, 2.96], ["Sb", -2.97, 0.0, -2.97], ["Sb", 2.97, -2.97, -0.02], ["Sb", 0.0, -2.98, 2.96], ["Sb", 0.01, -2.98, -2.97], ["Sb", -0.04, 2.97, 2.98], ["Sb", 2.98, 2.97, -0.03], ["Sb", -2.98, 2.97, 0.01], ["Sb", 0.04, 2.97, -2.99], ["Sb", -2.98, -0.01, 2.97], ["Sb", 2.98, -0.01, -2.98]], "-1": [["Ga", 1.2, -1.21, 1.19], ["Ga", 1.22, 1.17, -1.22], ["Ga", -1.21, -1.22, -1.2], ["Ga", -1.23, 1.18, 1.22], ["Sb", -2.96, -2.95, 0.01], ["Sb", -2.96, 0.0, -2.95], ["Sb", 0.0, -2.95, -2.96], ["Sb", 2.97, -2.95, 0.0], ["Sb", 0.01, -2.95, 2.97], ["Sb", 2.96, 0.0, 2.96], ["Sb", 0.08, 2.98, -2.96], ["Sb", -2.96, 2.98, 0.07], ["Sb", 2.97, 2.98, -0.07], ["Sb", -0.07, 2.99, 2.97], ["Sb", 2.99, 0.04, -2.98], ["Sb", -2.98, 0.04, 2.99]], "-2": [["Ga", 1.18, -1.2, 1.17], ["Ga", -1.19, -1.21, -1.19], ["Ga", -1.23, 1.15, 1.21], ["Ga", 1.21, 1.15, -1.23], ["Sb", 0.01, -2.92, 2.96], ["Sb", 2.95, 0.02, 2.94], ["Sb", 2.97, -2.91, 0.0], ["Sb", 0.0, -2.92, -2.98], ["Sb", -2.98, -2.92, 0.0], ["Sb", -2.96, 0.02, -2.95], ["Sb", -0.09, 3.01, 2.94], ["Sb", 2.95, 3.01, -0.1], ["Sb", -2.95, 3.01, 0.08], ["Sb", 0.09, 3.01, -2.95], ["Sb", -2.99, 0.09, 2.99], ["Sb", 3.0, 0.09, -2.99]]}}}, "notes": {"on all the methods": ["Charges from +2 to −4 were calculated, in a supercell of 54 atoms whose images lie 12.9 Å apart. There, at one mean-value k-point, away from Γ, VASP relaxed 38 defect structures with PBEsol, and then, with r²SCAN+rVV10, the best at each charge that the defect held. A relaxation stops, often at its first step in the second functional, once it is predicted to gain under 4 meV more in the first or 8 meV in the second (16 after its first step), and that gain is counted. One that runs out of steps may have up to 50 meV left. The size correction (after Kumagai and Oba) uses a static permittivity of 16.3. Across a direct gap of only 0.53 eV that permittivity may be too large, and so the correction too small. Of the structures in PBEsol, 12 began from random distortions, at charges of 0, −1 and −2. Where PBEsol left other forms near the best there, the lowest few were relaxed in r²SCAN+rVV10 too. That stage found no clearly lower state that is counted.", "An electron that might trap itself beside it wasn't sought.", "Only the nearest neighbours are listed, so longer bonds may be left out.", "Every value leaves out spin–orbit coupling, which in r²SCAN+rVV10 narrows the host's gap by 0.22 eV (42%).", "The host was relaxed with its symmetry kept. On a coarser k-mesh that both codes took, VASP's gap with the supercell's PAW files differs from our DFT code's in HSE06 by +0.007 eV (+0.8%), and in DD-RSH-CAM by +0.060 eV (+5.9%). The conduction-band bottom is set by our DFT code's gap, so depths below it from VASP's cells would change by as much against VASP's own.", "DD-RSH-CAM's share of exact exchange comes from the electronic permittivity in r²SCAN, and wasn't made self-consistent. Fitted to the screening in the random-phase approximation on r²SCAN's bands, its inverse range is 1.16 Å⁻¹.", "The search can still miss a lower structure. In 91 settled defects of a random sample, twelve further random starting structures at each charge that they held lowered the least energy at some Fermi level by over 0.1 eV in 11, in r²SCAN's first supercell. The median of those falls was 0.4 eV (17% of the gap), and the largest 1.9 eV. Counting unstable charges too, 27 of 424 states fell by over 0.1 eV. This record's values include no such further random structures.", "To scale any error here, 0.1 eV is 11% of this crystal's gap in HSE06. The tests and other runs of ours that the methods' notes cite mostly used earlier builds of the programs."], "on r²SCAN+rVV10": ["Aligned by the mean electrostatic potential, HSE06's valence-band top lies 0.20 eV below r²SCAN+rVV10's, and its conduction-band bottom 0.18 eV above r²SCAN+rVV10's, whose gap is 0.50 eV with the supercell's settings. Unless it is said below, a deep level stays put while those edges move, so its depth changes by that edge's shift.", "With r²SCAN+rVV10, VASP also relaxed the states that are stable or nearly so in a larger supercell, of 128 atoms whose images lie 17.3 Å apart, and corrected them likewise. That changed their energies by −0.23 eV at 0, −0.05 eV at −1 and +0.11 eV at −2. In that cell they and the perfect crystal were last relaxed with four k-points in place of one, which by itself changed their energies by up to 0.10 eV, except that a state with a trapped or a widely spread carrier kept one, and takes that change from a state without it. The results include those changes, while the structures and the relaxation that follows a capture are the first cell's. Any other charge takes the change of the nearest one that was repeated. Counting from the valence-band top, the first cell alone gave (0/−1) at 0.26 eV; (−1/−2) at 0.49 eV. Not all of that is settled. A still larger cell might move (0/−1) and (−1/−2) by up to as much again, either way.", "At a charge of 0 and −1 the hole has a wide orbital made of the band's own states, so that hole's energy is counted from the valence-band top, and moves with it from r²SCAN to HSE06. It isn't clear whether one of its orbitals shifts with a band edge from r²SCAN to HSE06, which leaves its formation energy unsettled.", "At a charge of 0, it has 4 Ga at 2.12 Å, where Sb had 4 Ga at 2.64 Å. At a charge of −1, with one unpaired electron and 38% of the atoms' spin on one N and two Ga, it has 4 Ga at 2.09 Å, where Sb had 4 Ga at 2.64 Å. At a charge of −2, it has 4 Ga at 2.07 Å, where Sb had 4 Ga at 2.64 Å.", "The following capture's numbers are only for information, and aren't settled, since the energy of one of its two charges isn't. At a charge of 0 the defect can capture an electron from the conduction-band bottom, which frees 0.45 eV. The atoms then move, by 1.7 amu^½ Å in mass-weighted distance, and give 0.07 eV to phonons, so the emission peaks at 0.38 eV. They relax too little within the cell for the phonons' energy to be told from noise, but by a classical estimate the band is 0.14 eV wide at half its height at 300 K. As it came, that energy is 21 meV, for a Huang–Rhys factor of 3.3, which is only for information. The two states' parabolas cross 0.51 eV up, which is the classical barrier to capture without light. Any error in HSE06's gap passes into these energies.", "That near the conduction-band bottom, and at so high a charge, (−1/−2) may not lie in the gap at all, given the error of the correction for the cell's size. No sure result came of the search for a distortion that traps a hole at a charge of 0, so a lower state at a charge of +1 may have been missed.", "These numbers aren't settled, and are only for information. With the Fermi level at the valence-band top, the formation energy came out at 3.22 eV at a charge of 0. Counted from the valence-band top, the runs put the level (0/−1) at 0.43 eV. In mid-gap the formation energy came out at 3.21 eV.", "With the Fermi level at the valence-band top, the formation energy is 7.27 eV at a charge of −4. By these runs that charge is never stable, and in a larger cell the defect may not keep it.", "N₂ is taken as no richer than at 1000 K and 1 bar, and all else is at 0 K.", "At a charge of −3, where it isn't stable, the last carriers may be the band's own, which only so small a cell holds near the defect.", "The chemical potentials rest on energies at 0 K in r²SCAN+rVV10, by our DFT code, of the elements, the host and any competing phases, each relaxed within its symmetry and searched for lower magnetic states in small cells. Those phases were picked from lists of known and predicted crystals by earlier calculations and learned potentials' estimates, so one may have been missed. Unmeasured cells that seem to be only the host with a little of the guest weren't counted.", "The formation energy depends only on the difference between the two chemical potentials, and other pairs may give the same."], "on HSE06": ["Our DFT code then relaxed the perfect cell and five of the defect's structures in HSE06, on the same lattice but without dispersion forces. The perfect cell's atoms hardly moved. The valence-band top is the perfect cell's highest level, moved by HSE06's step from its k-point to the true top, and the gap of 0.9 eV is HSE06's by our DFT code.", "At each structure's end our DFT code searched for a lower electronic state, with the net spin free. The atoms were held in that search, so it can miss a state that is lower only once they have moved. For the states that count it found none more than 0.03 eV lower.", "With r²SCAN+rVV10, VASP also relaxed the states that are stable or nearly so in a larger supercell, of 128 atoms whose images lie 17.3 Å apart, and corrected them likewise. That changed their energies by −0.23 eV at 0, −0.05 eV at −1 and +0.11 eV at −2. In that cell they and the perfect crystal were last relaxed with four k-points in place of one, which by itself changed their energies by up to 0.10 eV, except that a state with a trapped or a widely spread carrier kept one, and takes that change from a state without it. HSE06 wasn't run in that cell, and its energies at those charges are given the same changes. A still larger cell might move a level by up to as much again, either way. Any other charge takes the change of the nearest one that was repeated.", "As the Fermi level rises through the gap, the defect's charge goes from 0 to −1. (0/−1) lies 0.71 eV above the valence-band top and 0.17 eV below the conduction-band bottom. No positive state was found to be stable in the gap.", "Counting from the valence-band top, the study from r²SCAN+rVV10's energies, in the same gap, has (0/−1) at 0.43 eV; (−1/−2) at 0.66 eV. Not all of that study's levels are settled.", "At a charge of 0, it has 4 Ga at 2.12 Å, where Sb had 4 Ga at 2.64 Å. At a charge of −1, with one unpaired electron and 49% of the atoms' spin on one N, four Ga and two Sb, it has 4 Ga at 2.09 Å, where Sb had 4 Ga at 2.64 Å.", "The defect's own relaxation in HSE06 gained 0.00 eV at 0, 0.01 eV at −1, 0.00 eV at −2, 0.01 eV at −3 and 0.02 eV at −4.", "The following capture's numbers are only for information, and aren't settled, since a carrier has a wide orbital, which so small a cell confines. At a charge of −1 the defect can capture a hole from the valence-band top, which frees 0.71 eV. The atoms then move, by 1.6 amu^½ Å in mass-weighted distance, and give 0.07 eV to phonons, so the emission peaks at 0.65 eV. They relax too little within the cell for the phonons' energy to be told from noise, but by a classical estimate the band is 0.14 eV wide at half its height at 300 K. As it came, that energy is 21 meV, for a Huang–Rhys factor of 3.0, which is only for information. The two states' parabolas cross 1.6 eV up, which is the classical barrier to capture without light. Any error in HSE06's gap passes into these energies.", "No sure result came of the search for a distortion that traps a hole at a charge of 0, so a lower state at a charge of +1 may have been missed."], "on DD-RSH-CAM": ["Our DFT code then relaxed the perfect cell and five of the defect's structures in DD-RSH-CAM, on the same lattice but without dispersion forces. The perfect cell's atoms hardly moved. The valence-band top is the perfect cell's highest level, moved by DD-RSH-CAM's step from its k-point to the true top, and the gap of 1.0 eV is DD-RSH-CAM's by our DFT code. DD-RSH-CAM's share of exact exchange falls from 100% at short range to 7% at long range, which is the inverse of the crystal's electronic permittivity, and is half way between at 0.4 Å.", "A carrier that is widely spread in r²SCAN isn't shown to be localised in the hybrid. In so small a cell such a hole's exchange with itself and the size correction tend to make its level too deep, and it may really be shallow.", "At each structure's end our DFT code searched for a lower electronic state, with the net spin free. The atoms were held in that search, so it can miss a state that is lower only once they have moved. For the states that count it found none more than 0.03 eV lower.", "With r²SCAN+rVV10, VASP also relaxed the states that are stable or nearly so in a larger supercell, of 128 atoms whose images lie 17.3 Å apart, and corrected them likewise. That changed their energies by −0.23 eV at 0, −0.05 eV at −1 and +0.11 eV at −2. In that cell they and the perfect crystal were last relaxed with four k-points in place of one, which by itself changed their energies by up to 0.10 eV, except that a state with a trapped or a widely spread carrier kept one, and takes that change from a state without it. DD-RSH-CAM wasn't run in that cell, and its energies at those charges are given the same changes. A still larger cell might move a level by up to as much again, either way. Any other charge takes the change of the nearest one that was repeated.", "As the Fermi level rises through the gap, the defect's charge goes from 0 to −1, then −2. (0/−1) lies 0.64 eV above the valence-band top and 0.37 eV below the conduction-band bottom. (−1/−2) lies 0.85 eV above the valence-band top and 0.16 eV below the conduction-band bottom. No positive state was found to be stable in the gap.", "Counting from the valence-band top, the study from r²SCAN+rVV10's energies, in HSE06's gap of 0.9 eV, has (0/−1) at 0.43 eV; (−1/−2) at 0.66 eV. That puts (0/−1) 0.45 eV and (−1/−2) 0.22 eV below HSE06's conduction-band bottom. Not all of that study's levels are settled.", "At a charge of 0, it has 4 Ga at 2.11 Å, where Sb had 4 Ga at 2.64 Å. At a charge of −1, with one unpaired electron and 35% of the atoms' spin on one N and three Ga, it has 4 Ga at 2.08 Å, where Sb had 4 Ga at 2.64 Å. At a charge of −2, it has 4 Ga at 2.06 Å, where Sb had 4 Ga at 2.64 Å.", "The defect's own relaxation in DD-RSH-CAM gained 0.01 eV at 0, 0.01 eV at −1, 0.02 eV at −2, 0.02 eV at −3 and 0.04 eV at −4.", "The following capture's numbers are only for information, and aren't settled, since a carrier has a wide orbital, which so small a cell confines. At a charge of −1 the defect can capture a hole from the valence-band top, which frees 0.64 eV. The atoms then move, by 1.6 amu^½ Å in mass-weighted distance, and give 0.07 eV to phonons, so the emission peaks at 0.58 eV. They relax too little within the cell for the phonons' energy to be told from noise, but by a classical estimate the band is 0.14 eV wide at half its height at 300 K. As it came, that energy is 20 meV, for a Huang–Rhys factor of 3.2, which is only for information. The two states' parabolas cross 1.3 eV up, which is the classical barrier to capture without light. Any error in DD-RSH-CAM's gap passes into these energies.", "That near the conduction-band bottom, and at so high a charge, (−1/−2) may not lie in the gap at all, given the error of the correction for the cell's size. No sure result came of the search for a distortion that traps a hole at a charge of 0, so a lower state at a charge of +1 may have been missed.", "The charge −1 is stable by only 0.10 eV, which is within this method's error, so it may not be stable at all."]}, "run_times": ["HSE06 single point, with a search for lower states, in our DFT code, 2 runs (54 atoms): 264 to 432 s each on 8 vCPUs (AMD EPYC).", "HSE06 relaxation, with a search for lower states, in our DFT code, 6 runs (54 atoms): 311 to 4,403 s each on 8 vCPUs (AMD EPYC, Intel Xeon).", "HSE06 band edges of the host in our DFT code (2 atoms): 21 s on 16 vCPUs (AMD EPYC).", "DD-RSH-CAM single point, with a search for lower states, in our DFT code, 2 runs (54 atoms): 461 to 1,035 s each on 8 vCPUs (Intel Xeon).", "DD-RSH-CAM relaxation, with a search for lower states, in our DFT code, 6 runs (54 atoms): 381 to 3,508 s each on 8 vCPUs (AMD EPYC, Intel Xeon).", "DD-RSH-CAM band edges of the host in our DFT code (2 atoms): 24 s on 16 vCPUs (AMD EPYC).", "HSE06 single point of a reference in our DFT code, 2 runs (2 atoms): 8 to 39 s each on 8 vCPUs (AMD EPYC).", "r²SCAN+rVV10 single point, with a search for lower states, in our DFT code, 4 runs (54 atoms): 72 to 303 s each on 8 vCPUs (AMD EPYC, Intel Xeon).", "r²SCAN+rVV10 single point of a reference in our DFT code, 2 runs (2 atoms): 3 to 4 s each on 8 vCPUs (AMD EPYC)."]}